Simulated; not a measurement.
{"series": "The Σ5 (110)/(7-10)[001] asymmetric tilt boundary in bcc crystals", "what_changes": "the crystal", "about": "These values are gathered from the members' own records, and the series may have further members that aren't given here. A pair of members is compared in the methods that have both. The methods disagree on it if two put it in opposite orders, each by more than any stated margin, and it's otherwise too close to tell if one is within that margin. Signs are counted likewise. A percentage is null where the mean size is within the margin. Agreement between methods doesn't show that they're right.", "quantities": [{"quantity": "the boundary's energy, in J/m²", "methods_and_checks": [{"for": ["Fe"], "about": "DFT at 0 K in the DFT code, on the lowest form that a search with potentials found, but for any that was set aside. The parted faces keep the boundary's repeat, with no larger reconstruction, and may keep part of the boundary. This sort missed its lab check, of clean boundaries in metals. The median of three of our higher-energy boundaries stood for a polycrystal. The energies were measured hot, and ours are at 0 K. Works of separation are unchecked."}, {"for": ["Mo", "Nb", "Ta", "W"], "about": "DFT at 0 K in the DFT code, on the lowest form that a search with potentials found, but for any that was set aside. r²SCAN relaxed it, and PBEsol and RPBE are single points, scaled to their own bulk volumes. The parted faces keep the boundary's repeat, with no larger reconstruction, and may keep part of the boundary. This sort missed its lab check, of clean boundaries in metals. The median of three of our higher-energy boundaries stood for a polycrystal. The energies were measured hot, and ours are at 0 K. Works of separation are unchecked."}, {"for": ["V"], "about": "DFT at 0 K in the DFT code, on the lowest form that a search with potentials found, but for any that was set aside. The parted faces keep the boundary's repeat, with no larger reconstruction, and may keep part of the boundary. This sort missed its lab check, of clean boundaries in metals. The median of three of our higher-energy boundaries stood for a polycrystal. The energies were measured hot, and ours are at 0 K. Works of separation are unchecked."}], "members": [{"member": "Fe", "note": "r²SCAN gives bulk iron a moment of 2.65 μB, where our other three methods give 2.0 to 2.2, so it's the outlier in magnetism, though it's the main method here.", "r²SCAN": 1.471, "PBEsol": 2.032, "RPBE": 1.636}, {"member": "Mo", "r²SCAN": 2.204, "PBEsol": 2.149, "RPBE": 1.97}, {"member": "Nb", "note": "With all its atoms free, the cleaved cell's thin grains or its second boundary changed, and r²SCAN's work of separation was 3.39 J/m². So the half of it around that boundary was held, which can leave the work a few per cent high. The grains are distorted even in their middles (an atom's neighbours lie up to 0.17 Å from their places), so the two boundaries interact. ", "r²SCAN": 1.3, "PBEsol": 1.373, "RPBE": 1.246}, {"member": "Ta", "note": "The grains are distorted even in their middles (an atom's neighbours lie up to 0.25 Å from their places), so the two boundaries interact. ", "r²SCAN": 1.59, "PBEsol": 1.602, "RPBE": 1.459}, {"member": "V"}, {"member": "W", "r²SCAN": 2.904, "PBEsol": 2.751, "RPBE": 2.569}]}, {"quantity": "the work of separation, in J/m²", "methods_and_checks": [{"for": ["Fe"], "about": "DFT at 0 K in the DFT code, on the lowest form that a search with potentials found, but for any that was set aside. The parted faces keep the boundary's repeat, with no larger reconstruction, and may keep part of the boundary. This sort missed its lab check, of clean boundaries in metals. The median of three of our higher-energy boundaries stood for a polycrystal. The energies were measured hot, and ours are at 0 K. Works of separation are unchecked."}, {"for": ["Mo", "Nb", "Ta", "W"], "about": "DFT at 0 K in the DFT code, on the lowest form that a search with potentials found, but for any that was set aside. r²SCAN relaxed it, and PBEsol and RPBE are single points, scaled to their own bulk volumes. The parted faces keep the boundary's repeat, with no larger reconstruction, and may keep part of the boundary. This sort missed its lab check, of clean boundaries in metals. The median of three of our higher-energy boundaries stood for a polycrystal. The energies were measured hot, and ours are at 0 K. Works of separation are unchecked."}, {"for": ["V"], "about": "DFT at 0 K in the DFT code, on the lowest form that a search with potentials found, but for any that was set aside. The parted faces keep the boundary's repeat, with no larger reconstruction, and may keep part of the boundary. This sort missed its lab check, of clean boundaries in metals. The median of three of our higher-energy boundaries stood for a polycrystal. The energies were measured hot, and ours are at 0 K. Works of separation are unchecked."}], "members": [{"member": "Fe", "note": "r²SCAN gives bulk iron a moment of 2.65 μB, where our other three methods give 2.0 to 2.2, so it's the outlier in magnetism, though it's the main method here.", "r²SCAN": 3.48, "PBEsol": 4.07, "RPBE": 2.83}, {"member": "Mo", "r²SCAN": 4.26, "PBEsol": 4.52, "RPBE": 3.65}, {"member": "Nb", "note": "With all its atoms free, the cleaved cell's thin grains or its second boundary changed, and r²SCAN's work of separation was 3.39 J/m². So the half of it around that boundary was held, which can leave the work a few per cent high. The grains are distorted even in their middles (an atom's neighbours lie up to 0.17 Å from their places), so the two boundaries interact. ", "r²SCAN": 3.42, "PBEsol": 3.62, "RPBE": 2.9}, {"member": "Ta", "note": "The grains are distorted even in their middles (an atom's neighbours lie up to 0.25 Å from their places), so the two boundaries interact. ", "r²SCAN": 3.74, "PBEsol": 3.85, "RPBE": 3.18}, {"member": "V"}, {"member": "W", "r²SCAN": 4.94, "PBEsol": 5.12, "RPBE": 4.29}]}, {"quantity": "the excess volume, in Å³/Å²", "methods_and_checks": [{"for": ["Fe"], "about": "DFT at 0 K in the DFT code, on the lowest form that a search with potentials found, but for any that was set aside. The parted faces keep the boundary's repeat, with no larger reconstruction, and may keep part of the boundary. This sort missed its lab check, of clean boundaries in metals. The median of three of our higher-energy boundaries stood for a polycrystal. The energies were measured hot, and ours are at 0 K. Works of separation are unchecked."}, {"for": ["Mo", "Nb", "Ta", "W"], "about": "DFT at 0 K in the DFT code, on the lowest form that a search with potentials found, but for any that was set aside. r²SCAN relaxed it, and PBEsol and RPBE are single points, scaled to their own bulk volumes. The parted faces keep the boundary's repeat, with no larger reconstruction, and may keep part of the boundary. This sort missed its lab check, of clean boundaries in metals. The median of three of our higher-energy boundaries stood for a polycrystal. The energies were measured hot, and ours are at 0 K. Works of separation are unchecked."}, {"for": ["V"], "about": "DFT at 0 K in the DFT code, on the lowest form that a search with potentials found, but for any that was set aside. The parted faces keep the boundary's repeat, with no larger reconstruction, and may keep part of the boundary. This sort missed its lab check, of clean boundaries in metals. The median of three of our higher-energy boundaries stood for a polycrystal. The energies were measured hot, and ours are at 0 K. Works of separation are unchecked."}], "members": [{"member": "Fe", "note": "r²SCAN gives bulk iron a moment of 2.65 μB, where our other three methods give 2.0 to 2.2, so it's the outlier in magnetism, though it's the main method here.", "r²SCAN": 0.32}, {"member": "Mo", "r²SCAN": 0.24}, {"member": "Nb", "note": "With all its atoms free, the cleaved cell's thin grains or its second boundary changed, and r²SCAN's work of separation was 3.39 J/m². So the half of it around that boundary was held, which can leave the work a few per cent high. The grains are distorted even in their middles (an atom's neighbours lie up to 0.17 Å from their places), so the two boundaries interact. ", "r²SCAN": 0.2}, {"member": "Ta", "note": "The grains are distorted even in their middles (an atom's neighbours lie up to 0.25 Å from their places), so the two boundaries interact. ", "r²SCAN": 0.21}, {"member": "V"}, {"member": "W", "r²SCAN": 0.32}]}]}